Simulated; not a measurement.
{"formula": "Sr2La2Cu3FeO10", "space_group": "Pbam", "property": "electric field gradients and quadrupole couplings", "method": {"name": "r²SCAN+U (U = 3 eV on Cu and 2.5 eV on Fe)", "program": "dft", "known_error": "In our tests on 74 crystals, none a known magnet or with a U, 83 quadrupole couplings lay typically 10% from the measured ones, but small ones can be far off, and in four salts with nearly degenerate d orbitals Fe's Mössbauer splittings were mostly 1.6 to 3 times too large."}, "notes": ["The gradients are for atoms at rest. Vzz is the tensor's principal value of largest size. A coupling is the size of eQVzz/h, for the isotope's tabulated quadrupole moment Q (Stone, IAEA, INDC(NDS)-0833, 2021). A site's number counts its element's sites in the structure's order.", "The gradients are those of the magnetic state, whose order, uneven filling of the orbitals or slight distortion can give a site a gradient or an asymmetry that the structure's symmetry forbids. Where it makes a site's atoms differ, the largest is given. An NQR line leaves out the hyperfine field of that order, which would split it.", "The remaining notes are on the crystal's structure and ground state.", "r²SCAN+U can choose the wrong magnetic order, or give one to a crystal that really has none."], "caution": "The crystal's structure or ground state is in some doubt; see the notes after the results.", "structure": {"cell": {"a": 10.768, "b": 10.767, "c": 3.897}, "sites": [["Sr", "4g", 0.0252, 0.2537, 0], ["La", "4g", 0.2421, 0.5296, 0], ["Cu", "2b", 0, 0, 0.5], ["Cu", "4h", 0.2239, 0.7776, 0.5], ["Fe", "2d", 0, 0.5, 0.5], ["O", "2a", 0, 0, 0], ["O", "2c", 0, 0.5, 0], ["O", "4g", 0.2226, 0.7816, 0], ["O", "4h", 0.1026, 0.6523, 0.5], ["O", "4h", 0.1284, 0.1136, 0.5], ["O", "4h", 0.1603, 0.4076, 0.5]], "relaxed_in": "r²SCAN+U (U = 3 eV on Cu and 2.5 eV on Fe)", "starting_structure": "a calculated one from the Materials Project"}, "values": {"sites": {"Sr": {"Vzz_1e21_V_per_m2": -2.8, "asymmetry": 0.77, "isotope": "87Sr", "quadrupole_coupling_size_MHz": 20.7, "highest_NQR_line_MHz": 3.28}, "La": {"Vzz_1e21_V_per_m2": 12.4, "asymmetry": 0.48, "isotope": "139La", "quadrupole_coupling_size_MHz": 61.8, "highest_NQR_line_MHz": 12.9}, "Cu1": {"Vzz_1e21_V_per_m2": 5.98, "asymmetry": 0.39, "Vzz_axis": "along c (towards a neighbouring O)", "isotope": "63Cu", "quadrupole_coupling_size_MHz": 31.8, "highest_NQR_line_MHz": 16.3}, "Cu2": {"Vzz_1e21_V_per_m2": -6.56, "asymmetry": 0.43, "Vzz_axis": "at 88° to its shortest bond (to O)", "isotope": "63Cu", "quadrupole_coupling_size_MHz": 34.9, "highest_NQR_line_MHz": 18.0}, "Fe": {"Vzz_1e21_V_per_m2": -2.93, "asymmetry": 0.75}, "O1": {"Vzz_1e21_V_per_m2": 16.9, "asymmetry": 0.3, "isotope": "17O", "quadrupole_coupling_size_MHz": 10.5, "highest_NQR_line_MHz": 3.09}, "O2": {"Vzz_1e21_V_per_m2": 4.19, "asymmetry": 0.44, "isotope": "17O", "quadrupole_coupling_size_MHz": 2.6, "highest_NQR_line_MHz": 0.752}, "O3": {"Vzz_1e21_V_per_m2": 12.6, "asymmetry": 0.39, "isotope": "17O", "quadrupole_coupling_size_MHz": 7.79, "highest_NQR_line_MHz": 2.27}, "O4": {"Vzz_1e21_V_per_m2": 8.72, "asymmetry": 0.23, "isotope": "17O", "quadrupole_coupling_size_MHz": 5.4, "highest_NQR_line_MHz": 1.6}, "O5": {"Vzz_1e21_V_per_m2": 9.8, "asymmetry": 0.21, "isotope": "17O", "quadrupole_coupling_size_MHz": 6.07, "highest_NQR_line_MHz": 1.8}, "O6": {"Vzz_1e21_V_per_m2": 8.24, "asymmetry": 0.25, "isotope": "17O", "quadrupole_coupling_size_MHz": 5.1, "highest_NQR_line_MHz": 1.51}}}, "ground_state": {"method": "r²SCAN+U", "program": "dft", "energy_above_hull_meV_per_atom": 5, "magnetic_order": "antiferromagnetic"}, "notes_on_the_results": {"notes": ["By Löwdin's projections, Cu1's d orbitals hold 9.34 electrons, and dxy + dx²−y² − (dxz + dyz)/2 − dz² is +0.20, with z along the axis of Vzz; Cu2's d orbitals hold 9.33 electrons, and dxy + dx²−y² − (dxz + dyz)/2 − dz² is −0.51, with z along the axis of Vzz. These counts move charge from anions to cations, so they compare only between sites with like neighbours, and to about 0.03 electron. A positive imbalance makes Vzz more positive, but uneven p orbitals, which aren't counted, often outweigh it.", "At Sr, La, Fe, O1, O2, O3, O4, O5 and O6, a coarser mesh of k-points may change the gradient by up to a quarter, or by 0.04 × 10²¹ V/m² where it is small.", "The remaining notes are on the crystal's structure and ground state.", "The electrons with a U may settle in several states, and this is the lowest that a search found in this cell.", "The crystal comes out as a metal with its U, which suits insulators: a U favours moments, and an order of charges or orbitals that would open a gap can be missed."]}, "run_times": {"this_property": ["r²SCAN+U single point with electric field gradients, 2 runs (72 atoms, spin-polarised): 4.6 min (72 k-points) and 7.5 min (120 k-points) on 16 vCPUs (AMD EPYC).", "r²SCAN+U single point (72 atoms, 120 k-points, spin-polarised): 3.7 min on 32 vCPUs (AMD EPYC).", "Together these used 5.2 vCPU-hours."]}}